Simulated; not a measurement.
{"formula": "La2CuMnSe5", "space_group": "Cmc2_1", "property": "band gap", "method": {"name": "HSE06, without phonons or spin–orbit coupling", "program": "dft", "known_error": "In our tests HSE06 left no gap in two magnets that are measured to have one of about 1 eV or more."}, "notes": ["The calculation keeps the crystal's symmetry, so it could miss a gap that needs orbitals or charges to order, or atoms to pair.", "The remaining notes are on the crystal's structure and ground state.", "Without a U, r²SCAN can turn an insulating sulfide or selenide with moments into a metal, as r²SCAN did GaV₄S₈ in our tests, though most such metals had no gap in HSE06 either.", "r²SCAN can give a metal moments that are too large, or that the real one lacks, and can choose the wrong order."], "structure": {"cell": {"a": 4.086, "b": 17.574, "c": 11.88}, "sites": [["La", "4a", 0, 0.1151, 0], ["La", "4a", 0, 0.1266, 0.3854], ["Cu", "4a", 0, 0.4326, 0.2441], ["Mn", "4a", 0, 0.1977, 0.6791], ["Se", "4a", 0, 0.0521, 0.643], ["Se", "4a", 0, 0.2886, 0.0289], ["Se", "4a", 0, 0.3053, 0.3362], ["Se", "4a", 0, 0.3503, 0.6895], ["Se", "4a", 0, 0.5005, 0.4187]], "relaxed_in": "r²SCAN", "starting_structure": "a calculated one from the Alexandria database"}, "values": {"band_gap_eV": 0.0}, "ground_state": {"method": "r²SCAN", "program": "dft", "energy_above_hull_meV_per_atom": 41, "band_gap_eV": 0.0, "magnetic_order": "ferromagnetic"}, "notes_on_the_results": {"notes": ["It isn't counted as a half-metal in HSE06: the minority spin has a gap of 1.27 eV, but the Fermi level lies at or beyond its lower edge."]}, "run_times": {"this_property": ["HSE06 single point with band energies, 2 runs (18 atoms, 60 k-points, bands at 13 k-points, spin-polarised): 3.1 to 3.2 min each on 32 vCPUs (AMD EPYC).", "PBEsol+U single point, 2 runs (18 atoms, 10 k-points, spin-polarised): 21 to 22 s each on 4 vCPUs (AMD EPYC).", "PBEsol+U search for the lowest filling of the orbitals (18 atoms, 10 k-points, spin-polarised, light settings): 40 s on 4 vCPUs (AMD EPYC).", "Together these used 3.4 vCPU-hours."]}}